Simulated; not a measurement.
{"property": "adsorption energy", "adsorbate": "H2S", "adsorbate_name": "hydrogen sulfide", "adsorbate_formula": "H2S", "surface": "bare CoSi₂(111), ending in a Si–Co–Si trilayer", "series": ["Adsorption of the hydrides of Si, P, S and Cl on bare CoSi₂(111), ending in a Si–Co–Si trilayer, changing the element", "Adsorption of the hydrides of group 16 on bare CoSi₂(111), ending in a Si–Co–Si trilayer, changing the element", "Adsorption of H2S and the thiols, RSH, on bare CoSi₂(111), ending in a Si–Co–Si trilayer, changing the group R", "Adsorption of H2S on bare silicides and aluminides, changing the compound"], "definition": "The energy of the slab with one adsorbate, less those of the relaxed clean slab and the free adsorbate, so that a negative one means binding. It has no zero-point, thermal or spin–orbit term.", "method": "Plane-wave PAW DFT, with a dipole correction and Gaussian smearing of 0.2 eV, extrapolated to none. r²SCAN+rVV10 relaxed the slabs at a cutoff of 570 eV with a shifted 3×3 mesh. rev-vdW-DF2, vdW-DF2 and RPBE each relaxed the lowest structure and its references again, with no search of its own (so a looser form may be lower in it) and with the slab scaled to its own lattice, at 510 eV (570 for vdW-DF2). The free adsorbate is in a box, at Γ with 0.01 eV of smearing. The DFT code's cutoffs are the middle of a smooth edge, and its single points have its search for lower electronic states. The slab's runs have no spin.", "slab": "The slab was cut from the bulk crystal, with 3 Si–Co–Si trilayers. The lowest is held at the bulk's places. Its cell has 54 Si and 27 Co, and one adsorbate on one side, which is 0.91 per nm².", "search": "The learned potential PET-MAD with D3 and another learned potential proposed poses from 208 starts and 24 further moves. DFT took a few steps in 12 trials, and went on to relax 3. The search was for the whole molecule, and didn't look for its reactions, whose products may lie much lower. Starts were put in contact, so a barrier may lie between the gas and a structure here.", "known_errors": "This sort of face wasn't checked against measurements. On others r²SCAN+rVV10 mostly bound small adsorbates too strongly, with mean errors of 23% for atoms, radicals and CO on bare metals, 31% for other molecules there and 41% on bare conducting compounds. Against the RPA on its own structures, on Cu, Ru, Mo and TiN, r²SCAN+rVV10 bound molecules more strongly by 0.42 eV on average (44%, in 38 cases), and atoms and radicals by 0.45 eV (12%, in 17). rev-vdW-DF2 did so by 21% and 13%. In 70 random cases, two searches that were at least as thorough as this one differed by over 0.05 eV in five (by up to 1.2 eV, or about 50%), and in a sixth only one of them found a minimum with the molecule whole. So a lower structure is missed in a few per cent or more. In 25 cases, 1.3 to 2 times the area moved the energy by 0.02 eV on average (1%), and 0.19 at most. On ten metallic faces two more held layers moved CO's and O's energies by 0.06 eV on average (2%), and by 0.13 at most.", "adsorption_energy_eV": {"r²SCAN+rVV10": -0.83, "rev-vdW-DF2": -0.67, "vdW-DF2": -0.13, "RPBE": -0.19}, "agreement": "The 4 functionals agree on the sign. They span 0.70 eV, or 84% of r²SCAN+rVV10's value.", "lower_product_from_another_start": {"about": "So in r²SCAN+rVV10 the whole adsorbate is at best metastable. The barrier to this wasn't calculated and may be high, and other products may lie lower.", "binding": "It is split into SH (bonded to the surface's Co and Si) and H (bonded to the surface's Co). Within the adsorbate 1 S–H bond opened.", "energy_from_the_same_zero_eV": {"r²SCAN+rVV10": -2.07, "rev-vdW-DF2": -1.73, "vdW-DF2": -0.95, "RPBE": -1.2}}, "in_r²SCAN+rVV10": {"geometry": {"about": "A bond here is a distance within 0.4 Å of the sum of two covalent radii, or 0.3 Å with H.", "binding": "Its S is bonded to 1 Co of the surface.", "bonds_to_the_surface": {"adsorbate S (which had bonds to 2 H) to surface Co": {"ang": [2.24], "bond_index_ICOBI": [0.33]}}, "height_of_its_lowest_S_over_the_outermost_Si_ang": 1.9, "its_most_changed_bonds_free_and_adsorbed_ang": {"S–H": [[1.341, 1.361], [1.341, 1.361]]}, "angles_free_and_adsorbed_deg": {"at its bonded S": [[91.9], [91.8]]}, "largest_move_in_the_slab_but_for_H_ang": {"Co": 0.31}, "shortest_distance_to_its_periodic_images_ang": 9.31}, "parts_of_the_energy_eV": {"straining_the_slab": 0.34, "straining_the_adsorbate": 0.01, "joining_the_two_in_those_shapes": -1.18}, "rVV10's_term_within_the_whole_eV": -0.2, "bader_charges_e": {"net_on_the_adsorbate's_atoms": 0.07, "at_its_closest_bonds_before_and_after": {"adsorbate S (which had bonds to 2 H)": [0.06, 0.04], "surface Co": [-1.02, -0.61]}}, "dipole_of_the_free_adsorbate_debye": 1.01, "work_function_clean_and_covered_eV": [5.33, 4.73], "d_band_centre_of_the_clean_site_from_the_fermi_level_eV": {"Co": -1.28}, "vibrations": {"about": "Harmonic and unscaled. The slab is fixed but for atoms bonded to the adsorbate (unless 6.5 or more times as heavy as their partner), so some modes are partly the slab's. The zero-point change is with all of it fixed. The adsorbed list has only modes with over 12% of their kinetic energy on the adsorbate. Modes against the surface are rough, and those under 100 cm⁻¹ aren't listed.", "free_per_cm": [2717, 2702, 1202], "adsorbed_per_cm": [2503, 2500, 1177, 695, 623, 297, 285, 128], "change_of_zero_point_energy_on_adsorption_eV": 0.1}, "other_relaxed_structures": [{"binding": "Its S is bonded to 1 Si of the surface.", "closest_bonds": ["adsorbate S (which had bonds to 2 H) to surface Si, 2.38 Å"], "energy_from_the_same_zero_eV": -0.53}], "structure": {"about": "In Å, from the slab's nearest atom, with z along the outward normal.", "cell_ang": [[11.259, 0.0, 0.0], [-5.629, 9.75, 0.0], [0.0, 0.0, 25.0]], "adsorbate": ["S -0.05 0.03 2.23", "H 0.19 -1.24 2.66", "H 1.17 0.45 2.66"], "nearest_atoms_of_the_slab": ["Co 0.00 0.00 0.00", "Si 1.98 -1.14 0.30", "Si -1.99 -1.14 0.31", "Si 0.00 2.29 0.31", "Si 0.00 -2.14 -1.07", "Si 1.85 1.08 -1.07", "Si -0.01 -4.35 0.34", "Si 3.77 2.18 0.34", "Si -1.86 1.07 -1.06", "Co 1.87 -3.25 -0.31"]}}, "as_the_other_functionals_relaxed_it": {"rev-vdW-DF2": {"lattice_longer_by_percent": 0.8, "bond_from_its_S_to_Co_ang": 2.25}, "vdW-DF2": {"lattice_longer_by_percent": 3.1, "bond_from_its_S_to_Co_ang": 2.41}, "RPBE": {"lattice_longer_by_percent": 1.6, "bond_from_its_S_to_Co_ang": 2.28}}, "orbital_levels_from_the_vacuum_eV": {"about": "An empty level within 1.2 eV of the vacuum is left out.", "r²SCAN+rVV10": {"free_adsorbate": {"highest_filled": -6.54}}}, "runs_below": "They are those on the slab with its adsorbate, and any that ran out of memory. The references' had like inputs, and are left out with their warnings. The first steps were stopped after six on purpose, which the DFT code can call a failure.", "run_times": ["relaxations with a learned potential, and not DFT (84 atoms): 24 s on one shared H100.", "search for poses with the learned potential PET-MAD-S 1.6.0 and D3 (84 atoms): 549 s on 16 vCPUs (Intel Xeon).", "r²SCAN+rVV10 first steps from several poses in the DFT code, 4 runs (84 atoms): 297 to 1,325 s each on 8 vCPUs (AMD EPYC, Intel Xeon).", "r²SCAN+rVV10 relaxation, 2 runs (84 atoms): 329 to 600 s each on 8 vCPUs (AMD EPYC).", "r²SCAN+rVV10 forces at displaced structures, for vibrations, in the DFT code (84 atoms): 1,305 s on 8 vCPUs (AMD EPYC).", "r²SCAN+rVV10 single point, 3 runs (84 atoms): 247 to 435 s each on 8 vCPUs (AMD EPYC, Intel Xeon).", "rev-vdW-DF2 relaxation, 2 runs (84 atoms): 126 to 149 s each on 8 vCPUs (AMD EPYC).", "rev-vdW-DF2 single point, 2 runs (84 atoms): 93 to 121 s each on 8 vCPUs (AMD EPYC, Intel Xeon).", "vdW-DF2 relaxation, 2 runs (84 atoms): 194 to 228 s each on 8 vCPUs (AMD EPYC).", "vdW-DF2 single point, 2 runs (84 atoms): 77 to 105 s each on 8 vCPUs (AMD EPYC, Intel Xeon).", "RPBE relaxation, 2 runs (84 atoms): 114 to 140 s each on 8 vCPUs (AMD EPYC, Intel Xeon).", "RPBE single point, 2 runs (84 atoms): 51 to 84 s each on 8 vCPUs (AMD EPYC, Intel Xeon)."]}